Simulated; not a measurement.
{"formula": "Nb3Ru4Al", "space_group": "P4/mmm", "property": "relaxed structure and formation energy", "method": {"name": "r²SCAN", "program": "dft", "known_error": "On alloys and other crystals with few anions or none in our tests, it missed measured formation enthalpies by 0.05 eV per atom and volumes by 1.5% on average. Its competing phases and elements may have used any of our builds. Put on one zero, their energies agreed within 0.13 meV per atom in nine of ten, but about one magnetic run in fifty ended in another state."}, "notes": ["A learned potential took the relaxation's first steps, and DFT finished it. No distortion of lower symmetry was looked for, except any that an order of spins or orbitals brings, so the crystal may be unstable against one.", "The hull is built from a list of measured and predicted phases of these elements, in the same method. Most of those were relaxed by a learned potential and then loosely by DFT, which in a few left the potential's cell as it was.", "In our tests the cohesive energies of 22 transition metals missed by 0.4 eV per atom on average, and a compound carries its elements' errors in proportion.", "The states at the Fermi level are averaged over about 0.1 eV.", "A label such as Nb1 counts that element's sites, in the structure's order.", "The formation energy is relative to bcc Nb, hcp Ru and fcc Al.", "Our list of phases has no other structure of this formula, so none was compared."], "caution": "Some of these results are doubtful; see the notes after them.", "values": {"formation_energy_eV_per_atom": -0.441, "energy_above_hull_meV_per_atom": 87, "cohesive_energy_eV_per_atom": 6.45, "band_gap_eV": 0.0, "states_at_fermi_level_per_eV_per_atom": 0.51, "unenhanced_sommerfeld_coefficient_mJ_per_K2_per_mol_of_atoms": 1.2, "density_g_per_cm3": 9.67, "volume_Å3_per_atom": 15.23, "magnetic_order": "ferromagnetic", "kind_of_order_is_decided_in_this_method": false, "net_moment_μB_per_formula_unit": 0.67, "dimensions_of_bonding": 3, "is_polar": false, "nearest_neighbours_Å": {"Ru–Al": 2.65, "Nb–Ru": 2.68}, "neighbours": {"Nb1": "8 Ru at 2.82 Å and 6 Nb (4 at 3.09 and 2 at 3.34 Å)", "Nb2": "8 Ru at 2.68 Å, 1 Al at 3.06 Å and 5 Nb (4 at 3.09 and 1 at 3.34 Å)", "Ru1": "8 Nb (4 at 2.68 and 4 at 2.82 Å) and 5 Ru (4 at 3.09 and 1 at 3.11 Å)", "Ru2": "4 Al at 2.65 Å, 4 Nb at 2.68 Å and 6 Ru (1 at 3.00, 4 at 3.09 and 1 at 3.11 Å)", "Al": "8 Ru at 2.65 Å, 2 Nb at 3.06 Å and 4 Al at 3.09 Å"}, "lowest_mixture_of_other_formulas": [{"formula": "NbRu", "space_group": "Immm", "share_of_atoms": 0.5, "formation_energy_eV_per_atom": -0.309, "structure_is_by_analogy": true}, {"formula": "Ru2NbAl", "space_group": "Fm-3m", "share_of_atoms": 0.5, "formation_energy_eV_per_atom": -0.749, "structure_is_from": "the Materials Project"}], "energy_above_that_mixture_meV_per_atom": 87}, "structure": {"cell": {"a": 3.086, "c": 12.798}, "sites": [["Nb", "1a", 0, 0, 0], ["Nb", "2g", 0, 0, 0.261], ["Ru", "2h", 0.5, 0.5, 0.1393], ["Ru", "2h", 0.5, 0.5, 0.3827], ["Al", "1b", 0, 0, 0.5]], "relaxed_in": "r²SCAN", "before_relaxation": {"source": "a calculated one from the Alexandria database", "space_group": "P4/mmm", "cell": {"a": 3.097, "c": 12.945}, "sites": [["Nb", "1a", 0, 0, 0], ["Nb", "2g", 0, 0, 0.2611], ["Ru", "2h", 0.5, 0.5, 0.1381], ["Ru", "2h", 0.5, 0.5, 0.3837], ["Al", "1b", 0, 0, 0.5]]}}, "notes_on_the_results": {"notes": ["The magnetic order is undecided, since the lowest states are too close to rank with confidence. DFT often gives a metal weak moments that the real one lacks, so this one's may not be real."]}, "run_times": {"relaxation_and_ground_state": ["The learned potential PET-MAD, first guess at the structure, which DFT may not use (8 atoms): 14 s on 4 vCPUs (AMD EPYC).", "r²SCAN single point, 12 runs: from 6 s (8 atoms, 256 k-points, light settings) to 45 s (16 atoms, 128 k-points, spin-polarised, light settings) on 4 vCPUs, summing to 5.0 min.", "r²SCAN single point, 5 runs (16 atoms, spin-polarised): from 11 s to 22 s (both of those: 128 k-points, light settings) on 16 vCPUs, summing to 70 s.", "r²SCAN relaxation, 5 runs (spin-polarised): from 12 s (8 atoms, 288 k-points, 7 steps) to 29 s (16 atoms, 392 k-points, 5 steps) on 16 vCPUs (AMD EPYC), summing to 90 s.", "r²SCAN single point with band energies (8 atoms, 784 k-points, bands at 198 k-points, spin-polarised): 15 s on 16 vCPUs (AMD EPYC).", "Together these used 68 vCPU-minutes."]}}